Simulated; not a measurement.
{"formula": "ScRh3Si7", "space_group": "R-3c", "property": "orbital make-up of the electronic states", "method": {"name": "r²SCAN, with Löwdin's projections of the states", "program": "our DFT code", "known_error": "In our tests on 61 crystals, our DFT code and VASP agreed within 0.05 eV on a centre and 1 point on a share nine times in ten, but another choice of orbitals often changes a share by 10 to 60% of itself, and typically moves a centre by 0.1 eV, or by 0.3 for an early metal's d and 0.7 for a metal's p."}, "notes": ["Our DFT code projects the states on free atoms' orbitals, made orthogonal by Löwdin's method, and our own script averages over energy, so counts and shares are approximate.", "A shell's centre is the mean energy of the middle 80% of its filled states, over all its element's atoms, and its marks are the means around their 10% and 90% points. Its count includes its share of the bonds, so a formally empty shell has one too.", "Energies are from the Fermi level, and states are counted down to −12 eV, or −17 for Sc 3d and Si 3p. A shell may have gaps between its marks, so its centre is a mean and needn't be a level. Weight in a distant band can pull a mark far out, and the centre too.", "Densities of states are of both spins, and are converged to about 5%, except beside narrow peaks and in dips. Those at the Fermi level are averaged over about 0.1 eV, so beside a steep edge they take in its tail.", "The rest of the states lies in shells that aren't named, such as most elements' outer s, or in no orbital, as between the atoms. Most metals' empty p shells aren't projected on, so their neighbours' counts and shares take in part of that weight.", "The d shell of Sc is wide enough to take in part of the neighbours' states, so its weight in the filled states and at the Fermi level can be too high."], "structure": {"cell": {"a": 7.528, "c": 19.627}, "sites": [["Sc", "6b", 0, 0, 0], ["Rh", "18e", 0.3227, 0, 0.25], ["Si", "6a", 0, 0, 0.25], ["Si", "36f", 0.0115, 0.2016, 0.1366]], "relaxed_in": "r²SCAN", "starting_structure": "a measured one from the Crystallography Open Database"}, "values": {"filled_shells": {"Sc 3d": {"electrons_per_atom": 1.8, "centre_eV": -3.16, "lower_mark_eV": -7.7, "upper_mark_eV": -1.2}, "Rh 4d": {"electrons_per_atom": 8.3, "centre_eV": -4.44, "lower_mark_eV": -7.0, "upper_mark_eV": -2.5}, "Si 3p": {"electrons_per_atom": 2.7, "centre_eV": -5.18, "lower_mark_eV": -10.3, "upper_mark_eV": -1.7}}, "states_at_the_fermi_level_per_eV_per_atom": 0.13, "mean_states_per_eV_per_atom_in_ranges_from_the_fermi_level": {"−1.5 to 0 eV": 0.19, "−0.3 to 0 eV": 0.062, "0 to 0.3 eV": 0.26, "0 to 1.5 eV": 0.48}, "shares_at_the_fermi_level_percent": {"Si 3p": 41, "Rh 4d": 24, "Sc 3d": 13, "the rest": 22}, "states_at_the_fermi_level_per_eV_per_atom_of_its_element": {"Sc 3d": 0.18, "Rh 4d": 0.11, "Si 3p": 0.081}}, "ground_state": {"method": "r²SCAN", "program": "our DFT code", "energy_above_hull_meV_per_atom": 2, "magnetic_order": "none"}, "notes_on_the_results": {"notes": ["Within 1.5 eV of the Fermi level the density of states, per eV and atom and averaged over about 0.1 eV, is highest (0.68) at +1.00 eV. Within 1.5 eV of the Fermi level it is lowest (0.047) at −0.25 eV."]}, "run_times": {"this_property": ["Our DFT code, r²SCAN single point with density of states (22 atoms, 6×6×6 k-mesh, 11×11×11 k-mesh for the density of states): 36 s on 16 vCPUs (AMD EPYC)."]}}